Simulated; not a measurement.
{"formula": "CuMnO2", "space_group": "C2/m", "property": "band gap", "method": {"name": "HSE06, without phonons or spin–orbit coupling", "program": "dft", "known_error": "In our tests on 44 magnetic insulators of 3d metals, HSE06 missed the measured gap, mostly an edge of absorption, by 0.7 eV on average, and was usually too wide."}, "notes": ["Whether the gap is direct is judged in the zone of the magnetic cell, which is twice as large as the crystal's primitive cell and folds its bands.", "The remaining notes are on the crystal's structure and ground state.", "r²SCAN+U can choose the wrong magnetic order, or give one to a crystal that really has none."], "caution": "The crystal's structure or ground state is in some doubt; see the notes after the results.", "values": {"band_gap_eV": 1.91, "gap_type": "indirect", "least_direct_gap_eV": 2.34, "sizes_of_the_largest_moments_within_atomic_spheres_μB": {"Mn": 3.36}}, "measured": ["Measured: ordered moment 3.03 μB (for Mn, 4 K, neutron powder diffraction).", "Measured: ordered moment 3.03 μB (for Mn, roughly, at 4 K, by neutron diffraction, on a powder)."], "structure": {"cell": {"a": 5.617, "b": 2.895, "c": 5.87, "beta": 103.99}, "sites": [["Cu", "2a", 0, 0, 0], ["Mn", "2d", 0, 0.5, 0.5], ["O", "4i", 0.0937, 0, 0.3197]], "relaxed_in": "r²SCAN+U (U = 1.7 eV on Mn)", "starting_structure": "a calculated one from the Materials Project"}, "ground_state": {"method": "r²SCAN+U", "program": "dft", "energy_above_hull_meV_per_atom": 0, "band_gap_eV": 0.75, "magnetic_order": "antiferromagnetic"}, "notes_on_the_results": {"notes": ["The remaining notes are on the crystal's structure and ground state.", "In its magnetic order, a distortion strains the crystal by up to 0.3%, which is averaged out in the structure that is given."]}, "run_times": {"this_property": ["HSE06 single point with band energies (8 atoms, 72 k-points, bands at 5 k-points, spin-polarised): 21 s on 16 vCPUs (AMD EPYC)."]}}